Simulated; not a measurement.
{"title": "A matched pair for the selective deposition of ZrO₂: ZrCl₄, with SiMe₃(NMe₂) as the inhibitor, on W(110) and on HfO₂", "precursor": "ZrCl₄ [zirconium tetrachloride]", "inhibitor": "SiMe₃(NMe₂) [(dimethylamino)trimethylsilane]", "co-reactant": "H₂O [water]", "series": ["Selective deposition: each precursor, after SiMe₃(NMe₂) [(dimethylamino)trimethylsilane], on two surfaces. The first is bare W(110), and the second is amorphous HfO₂ with 6.7 OH per nm²"], "method": "Plane-wave PAW DFT, on periodic slabs. Learned potentials quenched any glass and proposed the poses and paths, and r²SCAN+rVV10 refined the lowest, so it gives the structures, bond lengths and charges. The other functionals' energies are single points on those structures, with hybrids only where the slab has a gap. A lower pose or path may exist, and only a few sorts of first reaction were searched. On a layer those were up to three sorts at what is left of the surface, and one attack on the inhibitor.", "known_errors": "Such calculations failed our test of whether they predict a measured selectivity. A kinetic rule, which we fixed beforehand, turned their energies into a call of growth on one surface, on the other, or with no selectivity. It was right for 22 of 50 published cases (44%), where always saying “no selectivity” is right for 25. Of the 25 selective cases it got 6 and had 3 backwards, and it called 9 of the other 25 selective. Where all the functionals agreed it was right for 19 of 38. On 24 further cases it got 11, as does that same guess. This tests the slabs, the energies and that rule together, and says nothing of any one energy's accuracy. The simpler comparisons of rates that are given here weren't tested themselves, and neither they nor the methods' agreement should be read as a forecast of whether or where a film grows. Each surface is one small, ideal patch, which is taken to stay as it is. A rate is that of the most reactive site that was found, however scarce, so a face with few such sites can seem as reactive as one with many. Steps, grain boundaries, dirt, later reactions, the precursor's decomposition in the gas and the growth of nuclei are left out, so a ratio of first steps' rates isn't a film's selectivity. This method's transition states missed our check against measurements: r²SCAN+rVV10 put 18 of 19, mostly of small molecules on silicon and metals, lower against the gas than experiments do, and was off by 0.38 eV on average (76% of their mean size, or 3.7 decades in a rate at 250 °C), and rev-vdW-DF2 by 0.30 eV (59%). A second check judged r²SCAN+rVV10's mean errors by pass marks that we fixed beforehand. Its measurements are mostly of small molecules, and its desorptions mostly of weakly bound ones, near 200 K. The 55 free-energy barriers to desorption from metals were 22% off, mostly too high, which passes, but is no better than guessing one value for all (rev-vdW-DF2 was 30% off, mostly too low, and misses). Without Au and Ag r²SCAN+rVV10's error is 32%, which would miss. The 31 on bare oxides and graphite were 18% off, which passes (rev-vdW-DF2 was 29% off, and misses). The 20 prefactors of desorption were 1.5 decades off, mostly too high, which only just passes, but is no better than guessing one value for all. The 16 free-energy barriers to a first reaction on metals were 26% off, mostly too low, which misses (rev-vdW-DF2 was 26% off, mostly too low, and misses). The 14 free-energy barriers to a layer's decomposition on metals were 51% off, mostly too high, which misses, and is no better than guessing one value for all (rev-vdW-DF2 was 50% off, and misses). The worst was four times too high, in a perfect layer that left its fragments no free site, and 3 more layers gave no value. The 10 chances that a precursor reacts at a collision were 4.2 decades off, too high in 8, which misses, and is no better than guessing one value for all (rev-vdW-DF2 was 4.0 decades off, too high in 8, and misses). About half of those references are our estimates from the dose that saturates a face, whereas the calculation is for its best site. The 12 chances that H₂ or CH₄ reacts at a collision with a metal were 1.6 decades off, too high in 12, which passes (rev-vdW-DF2 was 1.0 decades off, too high in 10, and passes). The 43 full layers' densities were 27% off, which misses. On metals the outcome was right for 42 of 43 molecules that react on heating, and 18 of 27 that leave whole, which misses. Another 5 of its slowest cases hadn't ended. No rate was checked for a precursor of Mo, Ru or Hf, on a native oxide, or for any precursor on a layer.", "definitions": "Energies are electronic ones, in eV, with no zero-point term. A binding energy, a top and a reaction energy count from the surface and the molecule apart, and are negative where they lie lower. A reaction's top is its highest saddle, or what stands in for one, and its products may lie higher still. Its barrier is that top above the whole molecule's bound state, as it's given. No barrier was searched between that state and the gas or a path's start, so the desorption barrier is taken as the binding's size. A reaction's values are those of the site where its path was followed, and its product may lie lower at another. A table of the fastest reaction's rates takes each method's own fastest at each temperature. But on a layer each reaction's way in from the gas was followed too, and gives the top where it's the harder step. A layer's loss counts from the intact layer, with any co-reactant apart. It's that of one of the better-held molecules, so a weaker one may go sooner, and the last ones later. A method that has no value for it is given r²SCAN+rVV10's in the fates. Those and the uptakes are a freshly dosed layer's, before any co-reactant. A star marks what is bound to the surface, and ·H a molecule or ligand that has taken up a hydrogen.", "rates": {"about": "Rates are by transition-state theory, from each named method's energies on r²SCAN+rVV10's structures, with a value for each temperature. The spread is the range of the methods' logarithms. rev-vdW-DF2 and optB88-vdW are close kin, so their agreement shows little. Gases are ideal, with their translation, rigid rotation, symmetry number and spin. Calculated vibrations are r²SCAN+rVV10's harmonic ones, of the whole molecule and of the surface's light atoms that it engages. A small imaginary one counts as real, and any under 50 cm⁻¹ is raised to that. Vibrations from the clean face are r²SCAN+rVV10's harmonic ones for the same sort of state without the inhibitor, so they leave out any entropy that crowding takes. Estimated vibrations come from a rule of ours, which turns a gas's rigid motions into soft vibrations and is fitted to calculated ones, so their prefactors are only typical ones. On 919 calculated states, most of them outside that fit, it misses the free energy's thermal part by 12% on average (about 13-fold in a rate at 280 °C), and by far more with bulky ligands, so it's shifted to match a like calculated state where there is one. Every site is taken to cover 0.2 nm², to match the calculated one, to ignore its neighbours and to trap each molecule that strikes it while it's empty. Desorption follows from that by detailed balance. “At once” marks a constant over kT/h, about 10¹³ s⁻¹, where this theory fails and no spread is given. A reaction's rate is how fast an unreacted site is converted for good, if that were its only reaction. A product can fall back until its by-product leaves, or until a further step uses it up, which is assumed to take a second. Only the time that a site spends unreacted is counted, so a rate can exceed that step's. A layer's group that leaves as a molecule counts as lost only once it's in the gas. An H atom that splits off an arriving molecule on a metal is assumed not to return. The rate includes the wait for a molecule, so it can't exceed the collisions, and methods that all reach that limit may still differ on the barrier. Tunnelling, other conformers and a weakly bound molecule's free gliding are left out, so the spread isn't the whole error. These are single steps on an ideal face, and not rates of growth.", "celsius": [150, 250, 350], "pressures_Pa": {"precursor": 10, "inhibitor": 100, "co-reactant": 100}}, "surfaces": {"W(110)": {"is": "bare W(110)", "work_function_eV": {"r²SCAN+rVV10": 4.99}}, "HfO₂": {"is": "amorphous HfO₂ with 6.7 OH per nm²", "note": "This is one patch of 1.2 nm² of one glass, whose sites differ from each other and from other patches'.", "slab's_band_edges_from_the_vacuum_eV": {"r²SCAN+rVV10": {"highest_filled": -5.69, "lowest_empty": -1.4}, "HSE06-D3(BJ)": {"highest_filled": -6.39, "lowest_empty": -1.07}}}}, "precursor_on_the_clean_surfaces": {"W(110)": {"cell": "1.13 nm², 64 atoms before the gas, 3×3 k-points and 510 eV", "doubts": ["Some of these results are doubtful; see the notes after them."], "whole_molecule": {"held_by": "4 bonds between its Zr and the face's W and 6 bonds between its Cl and the face's W", "shortest_distances_Å": {"its Zr to the face's W": 2.74, "its Cl to the face's W": 2.55}, "its_most_stretched_bond": "Zr–Cl, by 26%", "bader_charge_of_the_bound_molecule_e": -1.02, "binding_energy_eV": {"r²SCAN+rVV10": -3.44, "rev-vdW-DF2": -3.03, "optB88-vdW": -2.9, "spread": "0.54 eV (16%)"}, "vibrations": "calculated", "desorption": {"log10_prefactor_per_second_at_250_C": 17.7, "log10_rate_constant_per_second": {"r²SCAN+rVV10": [-22.1, -14.5, -9.3], "rev-vdW-DF2": [-17.2, -10.5, -6.0], "optB88-vdW": [-15.6, -9.2, -4.9], "spread": [6.5, 5.3, 4.4]}}}, "fastest_reaction_by_r²SCAN+rVV10_at_250_C": {"equation": "ZrCl₄ → ZrCl₃* + Cl*", "doubts": ["Some of these results are doubtful; see the notes after them."], "sort": "scission of its Zr–Cl bond", "bader_charge_of_the_gas's_atoms_at_its_end_e": -1.1, "reaction_energy_eV": {"r²SCAN+rVV10": -3.42, "rev-vdW-DF2": -2.99, "optB88-vdW": -2.83, "spread": "0.59 eV (17%)"}, "vibrations": "calculated", "notes_on_the_results": {"doubts": ["No barrier was found on the path to its product. By r²SCAN+rVV10 at 250 °C its product mostly falls back, so its rate rests on the assumed further step, and would be higher if that is quicker, as when its parts move apart on the metal or one of them desorbs."]}}, "log10_rate_of_the_fastest_reaction_per_site_per_second": {"r²SCAN+rVV10": [-0.3, -0.2, -0.2], "rev-vdW-DF2": [-0.5, -0.4, -0.4], "optB88-vdW": [-0.8, -0.7, -0.6], "spread": [0.5, 0.5, 0.4]}, "notes_on_the_results": {"doubts": ["The bound molecule has a bond far longer than in the gas (Zr–Cl, by 26%), so it's only loosely called whole."]}}, "HfO₂": {"cell": "1.19 nm², 105 atoms before the gas, 1×1 k-points and 540 eV", "doubts": ["Some of these results are doubtful; see the notes after them."], "whole_molecule": {"held_by": "2 bonds between its Zr and the face's O, 2 bonds between its Cl and the face's Hf and 3 hydrogen bonds between its Cl and the face's H", "shortest_distances_Å": {"its Zr to the face's O": 1.94, "its Cl to the face's Hf": 2.62, "its Cl to the face's H": 2.07}, "its_most_stretched_bond": "Zr–Cl, by 14%", "bader_charge_of_the_bound_molecule_e": -0.19, "binding_energy_eV": {"r²SCAN+rVV10": -2.75, "rev-vdW-DF2": -2.25, "optB88-vdW": -2.45, "HSE06-D3(BJ)": -2.93, "ωB97M-V": -2.85, "spread": "0.68 eV (25%)"}, "vibrations": "calculated", "desorption": {"log10_prefactor_per_second_at_250_C": 18.9, "log10_rate_constant_per_second": {"r²SCAN+rVV10": [-12.4, -6.4, -2.3], "rev-vdW-DF2": [-6.5, -1.6, 1.7], "optB88-vdW": [-8.8, -3.5, 0.1], "HSE06-D3(BJ)": [-14.5, -8.1, -3.8], "ωB97M-V": [-13.6, -7.4, -3.2], "spread": [8.0, 6.5, 5.5]}}}, "fastest_reaction_by_r²SCAN+rVV10_at_250_C": {"equation": "O–H* + ZrCl₄ → O–ZrCl₃* + HCl", "sort": "exchange of its Cl with the face's O–H", "lengths_at_its_top_Å": {"O–H, parting": 1.11, "H–Cl, forming": 1.65, "Zr–O, forming": 2.11}, "barrier_eV": {"r²SCAN+rVV10": 1.08, "rev-vdW-DF2": 0.93, "optB88-vdW": 0.97, "HSE06-D3(BJ)": 1.06, "ωB97M-V": 1.19, "spread": "0.26 eV (24%)"}, "top_eV": {"r²SCAN+rVV10": -1.67, "rev-vdW-DF2": -1.32, "optB88-vdW": -1.48, "HSE06-D3(BJ)": -1.86, "ωB97M-V": -1.66, "spread": "0.54 eV (32%)"}, "reaction_energy_with_the_by_product_in_the_gas_eV": {"r²SCAN+rVV10": -1.5, "rev-vdW-DF2": -1.22, "optB88-vdW": -1.37, "HSE06-D3(BJ)": -1.69, "ωB97M-V": -1.67, "spread": "0.47 eV (31%)"}, "desorption_barrier_of_the_by_product_eV": {"r²SCAN+rVV10": 0.32, "rev-vdW-DF2": 0.28, "optB88-vdW": 0.32, "HSE06-D3(BJ)": 0.33, "ωB97M-V": 0.25, "spread": "0.08 eV (25%)"}, "vibrations": "calculated and estimated", "log10_prefactor_per_second_at_250_C": 12.9, "notes_on_the_results": {"doubts": ["A neighbouring proton served, and at the path's end its group hasn't got the reacting group's own in return."]}}, "log10_rate_of_the_fastest_reaction_per_site_per_second": {"r²SCAN+rVV10": [1.6, 3.6, 4.1], "rev-vdW-DF2": [3.2, 4.1, 4.1], "optB88-vdW": [2.8, 4.1, 4.1], "HSE06-D3(BJ)": [1.7, 3.7, 4.1], "ωB97M-V": [0.2, 2.6, 3.9], "spread": [3.0, 1.5, 0.2]}, "other_reactions": [{"equation": "ZrCl₄ → ZrCl₃* + Cl*", "r²SCAN+rVV10": {"top_eV": -1.81, "reaction_energy_eV": -2.29}, "notes_on_the_results": {"doubts": ["At 250 °C its product mostly falls back."]}}], "notes_on_the_results": {"doubts": ["One of the face's protons moved to, or well towards, another atom under the bound molecule. The binding includes that, and no barrier to it was searched for."]}}}, "inhibitor_on_the_clean_surfaces": {"W(110)": {"cell": "1.13 nm², 64 atoms before the gas, 3×3 k-points and 510 eV", "whole_molecule": {"held_by": "1 bond between its N and the face's W", "shortest_distances_Å": {"its N to the face's W": 2.41}, "its_most_stretched_bond": "Si–N, by 6%", "bader_charge_of_the_bound_molecule_e": -0.08, "binding_energy_eV": {"r²SCAN+rVV10": -1.38, "rev-vdW-DF2": -1.11, "optB88-vdW": -1.14, "spread": "0.27 eV (20%)"}, "vibrations": "calculated", "desorption": {"log10_prefactor_per_second_at_250_C": 19.1, "log10_rate_constant_per_second": {"r²SCAN+rVV10": [3.1, 6.2, 8.3], "rev-vdW-DF2": [6.4, 8.8, 10.5], "optB88-vdW": [6.1, 8.6, 10.2], "spread": [3.3, 2.6, 2.2]}}}, "fastest_reaction_by_r²SCAN+rVV10_at_250_C": {"equation": "SiMe₃(NMe₂) → C₅H₁₄NSi* + H*, by C–H scission", "doubts": ["Some of these results are doubtful; see the notes after them."], "sort": "scission of one of its C–H bonds", "lengths_at_its_top_Å": {"C–H, parting": 1.39}, "bader_charge_of_the_gas's_atoms_at_its_end_e": -1.13, "barrier_eV": {"r²SCAN+rVV10": 0.32, "rev-vdW-DF2": 0.34, "optB88-vdW": 0.43, "spread": "0.11 eV (34%)"}, "top_eV": {"r²SCAN+rVV10": -1.06, "rev-vdW-DF2": -0.76, "optB88-vdW": -0.7, "spread": "0.36 eV (34%)"}, "reaction_energy_eV": {"r²SCAN+rVV10": -2.61, "rev-vdW-DF2": -2.16, "optB88-vdW": -2.03, "spread": "0.58 eV (22%)"}, "vibrations": "calculated", "log10_prefactor_per_second_at_250_C": 12.1, "notes_on_the_results": {"doubts": ["Its reaction energy is that of a lower form of the product, to which no way was calculated."]}}, "log10_rate_of_the_fastest_reaction_per_site_per_second": {"r²SCAN+rVV10": [5.4, 5.3, 5.3], "rev-vdW-DF2": [5.4, 5.3, 4.8], "optB88-vdW": [5.4, 5.2, 4.4], "spread": [0.0, 0.1, 0.9]}, "other_reactions": [{"equation": "SiMe₃(NMe₂) → SiMe₃* + NMe₂*", "doubts": ["Some of these results are doubtful; see the notes after them."], "r²SCAN+rVV10": {"reaction_energy_eV": -2.57}, "notes_on_the_results": {"doubts": ["No path was found.", "On its path the molecule comes near its periodic image, so the values include that contact."]}}]}, "HfO₂": {"cell": "1.19 nm², 105 atoms before the gas, 1×1 k-points and 540 eV", "whole_molecule": {"held_by": "1 bond between its N and the face's Hf", "shortest_distances_Å": {"its N to the face's Hf": 2.73}, "its_most_stretched_bond": "Si–N, by 4%", "bader_charge_of_the_bound_molecule_e": 0.02, "binding_energy_eV": {"r²SCAN+rVV10": -1.17, "rev-vdW-DF2": -0.89, "optB88-vdW": -1.18, "HSE06-D3(BJ)": -1.27, "ωB97M-V": -1.31, "spread": "0.42 eV (36%)"}, "vibrations": "calculated", "desorption": {"log10_prefactor_per_second_at_250_C": 19.3, "log10_rate_constant_per_second": {"r²SCAN+rVV10": [6.9, 9.3, 10.9], "rev-vdW-DF2": [10.4, 12.1, "at once"], "optB88-vdW": [6.9, 9.3, 10.9], "HSE06-D3(BJ)": [5.8, 8.4, 10.1], "ωB97M-V": [5.3, 8.0, 9.8], "spread": [5.1, 4.1, null]}}}, "fastest_reaction_by_r²SCAN+rVV10_at_250_C": {"equation": "O–H* + SiMe₃(NMe₂) → O–SiMe₃* + HNMe₂", "sort": "exchange of its NMe₂ with the face's O–H", "lengths_at_its_top_Å": {"O–H, parting": 1.67, "H–N, forming": 1.04, "Si–O, forming": 1.85}, "barrier_eV": {"r²SCAN+rVV10": 0.76, "rev-vdW-DF2": 0.59, "optB88-vdW": 0.73, "HSE06-D3(BJ)": 0.84, "ωB97M-V": 0.98, "spread": "0.39 eV (51%)"}, "top_eV": {"r²SCAN+rVV10": -0.41, "rev-vdW-DF2": -0.29, "optB88-vdW": -0.45, "HSE06-D3(BJ)": -0.43, "ωB97M-V": -0.33, "spread": "0.16 eV (39%)"}, "reaction_energy_with_the_by_product_in_the_gas_eV": {"r²SCAN+rVV10": -0.96, "rev-vdW-DF2": -0.85, "optB88-vdW": -0.94, "HSE06-D3(BJ)": -1.02, "ωB97M-V": -0.95, "spread": "0.17 eV (18%)"}, "desorption_barrier_of_the_by_product_eV": {"r²SCAN+rVV10": 0.95, "rev-vdW-DF2": 0.84, "optB88-vdW": 1.01, "HSE06-D3(BJ)": 0.97, "ωB97M-V": 0.93, "spread": "0.17 eV (18%)"}, "vibrations": "calculated", "log10_prefactor_per_second_at_250_C": 11.8}, "log10_rate_of_the_fastest_reaction_per_site_per_second": {"r²SCAN+rVV10": [1.0, 0.4, -0.1], "rev-vdW-DF2": [-0.4, -0.8, -1.0], "optB88-vdW": [1.5, 0.7, 0.2], "HSE06-D3(BJ)": [1.0, 0.5, 0.0], "ωB97M-V": [-0.3, -0.4, -0.8], "spread": [1.9, 1.5, 1.2]}, "other_reactions": [{"equation": "SiMe₃(NMe₂) → SiMe₃* + NMe₂*, with further changes of bonds", "doubts": ["Some of these results are doubtful; see the notes after them."], "r²SCAN+rVV10": {"top_eV": 0.26, "reaction_energy_eV": -1.41}, "notes_on_the_results": {"doubts": ["Bonds other than its own changed too, and the energies include that.", "Its reaction energy is that of a lower form of the product, to which no way was calculated."]}}]}}, "inhibitor_layers": {"W(110)": {"form": "a layer of SiC₅H₁₄N from SiMe₃(NMe₂), held by C–W and N–W bonds (SiMe₃(NMe₂) → SiC₅H₁₄N* + ½ H₂)", "molecules_in_the_cell": 3, "molecules_per_nm2": 2.0, "height_Å": 5.4, "bonds_to_the_face": {"Si–W": {"for_each_molecule": 0.3, "mean_Å": 3.18}, "C–W": {"for_each_molecule": 2.3, "mean_Å": 2.36}, "N–W": {"for_each_molecule": 1.0, "mean_Å": 2.4}}, "share_of_the_face_hidden_from_above": 0.84, "widest_opening_from_above_Å": 1.4, "widest_opening_with_one_missing_Å": 7.0, "energy_of_adding_the_first_eV": {"r²SCAN+rVV10": -1.63, "rev-vdW-DF2": -1.39, "optB88-vdW": -1.34, "spread": "0.29 eV (18%)"}, "loss_by_heat": {"equation": "C₅H₁₄NSi* → CH₂* + C₄H₁₂NSi*", "doubts": ["Only the scission of one of each molecule's Si–C bonds was searched. Its other bonds may part far sooner.", "Some of these results are doubtful; see the notes after them."], "top_eV": {"r²SCAN+rVV10": 0.15, "rev-vdW-DF2": 0.16, "optB88-vdW": 0.23, "spread": "0.08 eV (53%)"}, "reaction_energy_eV": {"r²SCAN+rVV10": -0.3, "rev-vdW-DF2": -0.24, "optB88-vdW": -0.12, "spread": "0.18 eV (60%)"}, "vibrations": "calculated and estimated", "log10_rate_of_crossing_its_top_per_molecule_per_second": {"r²SCAN+rVV10": [10.7, 11.0, 11.3], "rev-vdW-DF2": [10.5, 10.9, 11.1], "optB88-vdW": [9.7, 10.2, 10.6], "spread": [1.0, 0.8, 0.7]}, "notes_on_the_results": {"doubts": ["By r²SCAN+rVV10 at 250 °C its product mostly falls back, so its rate of crossing is an upper limit on its decomposing by this path.", "In C₅H₁₄NSi* → CH₂* + C₄H₁₂NSi* nothing was followed to the gas. Its products lie where the path ended, which may be far above their lowest places. So the molecule may decompose nearly as fast as it crosses that top."]}}, "loss_by_H₂O": {"equation": "C₅H₁₄NSi* + H₂O → SiMe₃(NMe₂) + OH*", "doubts": ["Some of these results are doubtful; see the notes after them."], "top_eV": {"r²SCAN+rVV10": 0.29, "rev-vdW-DF2": 0.3, "optB88-vdW": 0.22, "spread": "0.08 eV (28%)"}, "reaction_energy_with_the_by_product_in_the_gas_eV": {"r²SCAN+rVV10": 0.43, "rev-vdW-DF2": 0.32, "optB88-vdW": 0.3, "spread": "0.13 eV (30%)"}, "the_same_with_the_product_settled_to_a_lower_form_which_the_rates_do_not_use_eV": {"r²SCAN+rVV10": 0.1, "rev-vdW-DF2": 0.02, "optB88-vdW": 0.02, "spread": "0.08 eV (80%)"}, "vibrations": "calculated", "log10_rate_per_molecule_per_second": {"r²SCAN+rVV10": [-1.4, -0.8, -0.4], "rev-vdW-DF2": [-1.6, -1.0, -0.5], "optB88-vdW": [-0.6, -0.1, 0.2], "spread": [1.0, 0.9, 0.7]}, "notes_on_the_results": {"doubts": ["The layer is crowded, in that its weakest molecule gains 0.3 eV less than a lone one in r²SCAN+rVV10. Any one molecule's loss can relieve that, so a fast loss may only thin the layer."]}}}, "HfO₂": {"height_Å": 3.5, "bonds_to_the_face": {"Si–O": {"for_each_molecule": 1.0, "mean_Å": 1.66}}, "share_of_the_face_hidden_from_above": 0.76, "widest_opening_from_above_Å": 3.5, "widest_opening_with_one_missing_Å": 5.1, "face's_protons_left_in_the_cell": {"O–H": 5}, "energy_of_adding_the_first_eV": {"r²SCAN+rVV10": -1.02, "rev-vdW-DF2": -0.89, "optB88-vdW": -1.01, "HSE06-D3(BJ)": -1.08, "ωB97M-V": -1.03, "spread": "0.19 eV (19%)"}, "loss_by_heat": {"equation": "C₃H₉OSi* + H* → C₃H₁₀OSi", "top_eV": {"r²SCAN+rVV10": 0.8, "rev-vdW-DF2": 0.73, "optB88-vdW": 0.74, "HSE06-D3(BJ)": 0.8, "ωB97M-V": 0.88, "spread": "0.15 eV (19%)"}, "note": "In r²SCAN+rVV10 its top is crossed far faster than this, and the rate is set by the escape of what leaves.", "reaction_energy_with_the_by_product_adsorbed_eV": {"r²SCAN+rVV10": 0.79, "rev-vdW-DF2": 0.72, "optB88-vdW": 0.72, "HSE06-D3(BJ)": 0.78, "ωB97M-V": 0.82, "spread": "0.10 eV (13%)"}, "reaction_energy_with_the_by_product_in_the_gas_eV": {"r²SCAN+rVV10": 2.28, "rev-vdW-DF2": 2.02, "optB88-vdW": 2.25, "HSE06-D3(BJ)": 2.31, "ωB97M-V": 2.36, "spread": "0.34 eV (15%)"}, "vibrations": "calculated", "log10_rate_per_molecule_per_second": {"r²SCAN+rVV10": [-7.8, -2.8, 0.5], "rev-vdW-DF2": [-4.7, -0.3, 2.6], "optB88-vdW": [-7.4, 0.8], "HSE06-D3(BJ)": [-8.2, -3.1, 0.3], "ωB97M-V": [-8.7, -3.6, -0.1]}}, "loss_by_H₂O": {"equation": "C₃H₉OSi* + H₂O → C₃H₁₀OSi + OH*", "top_eV": {"r²SCAN+rVV10": 0.07, "rev-vdW-DF2": 0.14, "optB88-vdW": 0.12, "HSE06-D3(BJ)": 0.21, "ωB97M-V": 0.15, "spread": "0.14 eV"}, "reaction_energy_with_the_by_product_in_the_gas_eV": {"r²SCAN+rVV10": 0.47, "rev-vdW-DF2": 0.45, "optB88-vdW": 0.6, "HSE06-D3(BJ)": 0.62, "ωB97M-V": 0.55, "spread": "0.17 eV (36%)"}, "vibrations": "calculated", "log10_rate_per_molecule_per_second": {"r²SCAN+rVV10": [0.6, 1.0, 1.1], "rev-vdW-DF2": [0.1, 0.3, 0.5], "optB88-vdW": [0.1, 0.5, 0.7], "HSE06-D3(BJ)": [-0.7, -0.3, 0.0], "ωB97M-V": [-0.4, 0.3, 0.5], "spread": [1.3, 1.3, 1.1]}}}}, "precursor_on_a_full_layer": {"W(110)": {"note": "These take the layer as given, though r²SCAN+rVV10 doesn't show it to stay at 150 or 250 or 350 °C.", "cell": "1.48 nm², with 147 atoms in the slab and its layer, 2×2 k-points and a cutoff of 510 eV", "doubts": ["Some of these results are doubtful; see the notes after them."], "not_searched": ["No further reaction was searched, since in the learned potential the precursor reacts freely with the face itself."], "whole_molecule": {"held_by": "bonding of its Zr to the face's W and bonding of its Cl to the face's W", "shortest_distances_Å": {"its Cl to the face's W": 2.54, "its Zr to the face's W": 2.64}, "height_of_its_Zr_above_the_undisturbed_layer's_highest_heavy_atom_Å": -2.5, "bader_charge_of_the_bound_molecule_e": -1.06, "binding_energy_eV": {"r²SCAN+rVV10": -1.77, "rev-vdW-DF2": -1.46, "optB88-vdW": -1.54, "spread": "0.31 eV (18%)"}, "vibrations": "estimated", "desorption": {"log10_prefactor_per_second_at_250_C": 17.7, "log10_rate_constant_per_second": {"r²SCAN+rVV10": [-2.2, 1.6, 4.2], "rev-vdW-DF2": [1.5, 4.6, 6.7], "optB88-vdW": [0.6, 3.9, 6.1], "spread": [3.7, 3.0, 2.5]}}}, "fastest_reaction_by_r²SCAN+rVV10_at_250_C": {"equation": "ZrCl₄ → ZrCl₃* + Cl*", "doubts": ["Its way in between the inhibitors wasn't followed all the way from the gas, and may have a higher point.", "Some of these results are doubtful; see the notes after them."], "sort": "scission of its Zr–Cl bond", "lengths_at_its_top_Å": {"Zr–Cl, parting": 3.3}, "barrier_eV": {"r²SCAN+rVV10": 0.24, "rev-vdW-DF2": 0.23, "optB88-vdW": 0.22, "spread": "0.02 eV (8%)"}, "top_eV": {"r²SCAN+rVV10": -1.53, "rev-vdW-DF2": -1.23, "optB88-vdW": -1.32, "spread": "0.30 eV (20%)"}, "reaction_energy_eV": {"r²SCAN+rVV10": -2.24, "rev-vdW-DF2": -1.95, "optB88-vdW": -2.09, "spread": "0.29 eV (13%)"}, "vibrations": "from the clean face and estimated", "log10_prefactor_per_second_at_250_C": 13.1, "notes_on_the_results": {"doubts": ["Its saddle wasn't followed down to the reactants and the products.", "The search moved inhibitors by up to 3.0 Å across the face, and the energies include that. No barrier to those moves was calculated, so the layer may block more than this shows."]}}, "log10_rate_of_the_fastest_reaction_per_site_per_second": {"r²SCAN+rVV10": [4.2, 4.0, 3.4], "rev-vdW-DF2": [4.2, 3.8, 1.4], "optB88-vdW": [4.2, 4.1, 2.5], "spread": [0.0, 0.3, 2.0]}, "notes_on_the_results": {"doubts": ["The search moved inhibitors by up to 2.6 Å across the face, and the energies include that. No barrier to those moves was calculated, so the layer may block more than this shows."]}}, "HfO₂": {"note": "These take the layer as given, though r²SCAN+rVV10 doesn't show it to stay at 350 °C.", "cell": "1.19 nm², with 141 atoms in the slab and its layer, 1×1 k-points and a cutoff of 540 eV", "not_searched": ["The clean face's reaction ZrCl₄ → ZrCl₃* + Cl* wasn't searched here."], "whole_molecule": {"held_by": "bonding of its Zr to the face's O, bonding of its Cl to the face's Hf and hydrogen bonding of its Cl to the face's H", "shortest_distances_Å": {"its Cl to the face's Hf": 2.88, "its Zr to the face's O": 2.16}, "height_of_its_Zr_above_the_undisturbed_layer's_highest_heavy_atom_Å": -3.2, "bader_charge_of_the_bound_molecule_e": -0.12, "binding_energy_eV": {"r²SCAN+rVV10": -1.22, "rev-vdW-DF2": -0.78, "optB88-vdW": -1.12, "HSE06-D3(BJ)": -1.48, "ωB97M-V": -1.55, "spread": "0.77 eV (63%)"}, "vibrations": "estimated", "desorption": {"log10_prefactor_per_second_at_250_C": 19.0, "log10_rate_constant_per_second": {"r²SCAN+rVV10": [4.6, 7.3, 9.2], "rev-vdW-DF2": [9.8, 11.6, 12.8], "optB88-vdW": [5.8, 8.3, 10.0], "HSE06-D3(BJ)": [1.5, 4.9, 7.1], "ωB97M-V": [0.7, 4.2, 6.6], "spread": [9.1, 7.4, 6.2]}}}, "fastest_reaction_by_r²SCAN+rVV10_at_250_C": {"equation": "O–H* + ZrCl₄ → O–ZrCl₃* + HCl", "sort": "exchange of its Cl with the face's O–H", "lengths_at_its_top_Å": {"O–H, parting": 1.57, "H–Cl, forming": 1.37, "Zr–O, forming": 2.11}, "barrier_eV": {"r²SCAN+rVV10": 0.92, "rev-vdW-DF2": 0.81, "optB88-vdW": 0.82, "HSE06-D3(BJ)": 0.96, "ωB97M-V": 1.02, "spread": "0.21 eV (23%)"}, "top_eV": {"r²SCAN+rVV10": -0.31, "rev-vdW-DF2": 0.03, "optB88-vdW": -0.3, "HSE06-D3(BJ)": -0.52, "ωB97M-V": -0.53, "spread": "0.56 eV (181%)"}, "reaction_energy_with_the_by_product_in_the_gas_eV": {"r²SCAN+rVV10": -0.32, "rev-vdW-DF2": -0.07, "optB88-vdW": -0.33, "HSE06-D3(BJ)": -0.6, "ωB97M-V": -0.6, "spread": "0.53 eV (166%)"}, "desorption_barrier_of_the_by_product_eV": {"r²SCAN+rVV10": 0.25, "rev-vdW-DF2": 0.16, "optB88-vdW": 0.24, "HSE06-D3(BJ)": 0.22, "ωB97M-V": 0.24, "spread": "0.09 eV (36%)"}, "vibrations": "calculated and estimated", "log10_prefactor_per_second_at_250_C": 13.1}, "log10_rate_of_the_fastest_reaction_per_site_per_second": {"r²SCAN+rVV10": [1.8, 1.2, 0.7], "rev-vdW-DF2": [-2.1, -2.1, -2.0], "optB88-vdW": [1.8, 1.1, 0.6], "HSE06-D3(BJ)": [1.8, 3.1, 2.4], "ωB97M-V": [1.1, 3.0, 2.5], "spread": [3.9, 5.2, 4.5]}, "other_reactions": [{"equation": "O–[C₃H₉Si]* + ZrCl₄ → O–ZrCl₃* + [C₃H₉Si]Cl, where the inhibitor's group is in square brackets", "r²SCAN+rVV10": {"top_eV": -0.01, "reaction_energy_with_the_by_product_in_the_gas_eV": -0.98}}]}}, "precursor_on_a_layer_with_one_molecule_missing": {"W(110)": {"note": "These take the layer as given, though r²SCAN+rVV10 doesn't show it to stay at 150 or 250 or 350 °C.", "cell": "1.48 nm², with 126 atoms in the slab and its layer, 2×2 k-points and a cutoff of 510 eV", "not_searched": ["No further reaction was searched, since in the learned potential the precursor reacts freely with the face itself."], "whole_molecule": {"held_by": "bonding of its Zr to the face's W and bonding of its Cl to the face's W", "shortest_distances_Å": {"its Cl to the face's W": 2.52, "its Zr to the face's W": 2.74}, "height_of_its_Zr_above_the_undisturbed_layer's_highest_heavy_atom_Å": -2.4, "bader_charge_of_the_bound_molecule_e": -0.93, "binding_energy_eV": {"r²SCAN+rVV10": -3.92, "rev-vdW-DF2": -3.55, "optB88-vdW": -3.62, "spread": "0.37 eV (9%)"}, "vibrations": "estimated", "desorption": {"log10_prefactor_per_second_at_250_C": 17.7, "log10_rate_constant_per_second": {"r²SCAN+rVV10": [-27.7, -19.0, -13.2], "rev-vdW-DF2": [-23.4, -15.5, -10.2], "optB88-vdW": [-24.2, -16.2, -10.8], "spread": [4.3, 3.5, 3.0]}}}, "fastest_reaction_by_r²SCAN+rVV10_at_250_C": {"equation": "ZrCl₄ → ZrCl₃* + Cl*", "doubts": ["Some of these results are doubtful; see the notes after them."], "sort": "scission of its Zr–Cl bond", "lengths_at_its_top_Å": {"Zr–Cl, parting": 3.2}, "barrier_eV": {"r²SCAN+rVV10": 0.36, "rev-vdW-DF2": 0.35, "optB88-vdW": 0.36, "spread": "0.01 eV (3%)"}, "top_eV": {"r²SCAN+rVV10": -3.56, "rev-vdW-DF2": -3.2, "optB88-vdW": -3.25, "spread": "0.36 eV (10%)"}, "reaction_energy_eV": {"r²SCAN+rVV10": -3.56, "rev-vdW-DF2": -3.21, "optB88-vdW": -3.25, "spread": "0.35 eV (10%)"}, "vibrations": "from the clean face and estimated", "log10_prefactor_per_second_at_250_C": 13.1, "notes_on_the_results": {"doubts": ["By r²SCAN+rVV10 at 250 °C its product mostly falls back, so its rate rests on the assumed further step, and would be higher if that is quicker, as when its parts move apart on the metal or one of them desorbs."]}}, "log10_rate_of_the_fastest_reaction_per_site_per_second": {"r²SCAN+rVV10": [-4.3, -3.5, -2.9], "rev-vdW-DF2": [-4.1, -3.3, -2.8], "optB88-vdW": [-4.3, -3.5, -2.9], "spread": [0.2, 0.2, 0.1]}}, "HfO₂": {"note": "These take the layer as given, though r²SCAN+rVV10 doesn't show it to stay at 350 °C.", "cell": "1.19 nm², with 129 atoms in the slab and its layer, 1×1 k-points and a cutoff of 540 eV", "not_searched": ["The clean face's reaction ZrCl₄ → ZrCl₃* + Cl* wasn't searched here."], "whole_molecule": {"held_by": "bonding of its Zr to the face's O, bonding of its Cl to the face's Hf and hydrogen bonding of its Cl to the face's H", "shortest_distances_Å": {"its Cl to the face's Hf": 2.64, "its Zr to the face's O": 2.17}, "height_of_its_Zr_above_the_undisturbed_layer's_highest_heavy_atom_Å": -2.5, "bader_charge_of_the_bound_molecule_e": -0.13, "binding_energy_eV": {"r²SCAN+rVV10": -2.24, "rev-vdW-DF2": -1.8, "optB88-vdW": -2.1, "HSE06-D3(BJ)": -2.46, "ωB97M-V": -2.44, "spread": "0.66 eV (29%)"}, "vibrations": "estimated", "desorption": {"log10_prefactor_per_second_at_250_C": 19.1, "log10_rate_constant_per_second": {"r²SCAN+rVV10": [-7.5, -2.4, 1.0], "rev-vdW-DF2": [-2.3, 1.8, 4.6], "optB88-vdW": [-5.9, -1.1, 2.1], "HSE06-D3(BJ)": [-10.2, -4.6, -0.8], "ωB97M-V": [-9.9, -4.4, -0.6], "spread": [7.9, 6.4, 5.4]}}}, "fastest_reaction_by_r²SCAN+rVV10_at_250_C": {"equation": "O–H* + ZrCl₄ → O–ZrCl₃* + HCl", "doubts": ["Some of these results are doubtful; see the notes after them."], "sort": "exchange of its Cl with the face's O–H", "lengths_at_its_top_Å": {"O–H, parting": 1.08, "H–Cl, forming": 1.7, "Zr–O, forming": 2.06}, "barrier_eV": {"r²SCAN+rVV10": 0.88, "rev-vdW-DF2": 0.73, "optB88-vdW": 0.79, "HSE06-D3(BJ)": 0.82, "ωB97M-V": 1.05, "spread": "0.32 eV (36%)"}, "top_eV": {"r²SCAN+rVV10": -1.36, "rev-vdW-DF2": -1.07, "optB88-vdW": -1.31, "HSE06-D3(BJ)": -1.65, "ωB97M-V": -1.39, "spread": "0.58 eV (43%)"}, "reaction_energy_with_the_by_product_in_the_gas_eV": {"r²SCAN+rVV10": -1.36, "rev-vdW-DF2": -1.13, "optB88-vdW": -1.37, "HSE06-D3(BJ)": -1.64, "ωB97M-V": -1.56, "spread": "0.51 eV (38%)"}, "desorption_barrier_of_the_by_product_eV": {"r²SCAN+rVV10": 0.32, "rev-vdW-DF2": 0.26, "optB88-vdW": 0.32, "HSE06-D3(BJ)": 0.31, "ωB97M-V": 0.26, "spread": "0.06 eV (19%)"}, "vibrations": "from the clean face and estimated", "log10_prefactor_per_second_at_250_C": 13.1, "notes_on_the_results": {"doubts": ["Other bonds changed too, or an inhibitor was pushed up, and the energies include that."]}}, "log10_rate_of_the_fastest_reaction_per_site_per_second": {"r²SCAN+rVV10": [2.7, 4.1, 4.1], "rev-vdW-DF2": [4.1, 4.2, 4.1], "optB88-vdW": [3.7, 4.2, 4.1], "HSE06-D3(BJ)": [3.4, 4.1, 4.1], "ωB97M-V": [0.7, 3.0, 4.0], "spread": [3.4, 1.2, 0.1]}, "other_reactions": [{"equation": "O–[C₃H₉Si]* + ZrCl₄ → O–ZrCl₃* + [C₃H₉Si]Cl, where the inhibitor's group is in square brackets", "doubts": ["Some of these results are doubtful; see the notes after them."], "r²SCAN+rVV10": {"top_eV": 0.03, "reaction_energy_with_the_by_product_in_the_gas_eV": -0.53}, "notes_on_the_results": {"doubts": ["Other bonds changed too, or an inhibitor was pushed up, and the energies include that."]}}]}}, "comparison": {"about": "These are calculated steps on ideal slabs, and no forecast of whether or where a film grows, even where the methods agree. A rule that we built on such steps called 22 of 50 published cases of selective deposition rightly (44%), where always saying “no selectivity” gets 25. What follows comes from the same states as the rates above. The precursor's uptake is how often an empty site gains it for at least a second. Where the bound molecule stays that long, every collision is assumed to count, less any that a calculated saddle before that state turns back. Otherwise it's the collisions times the chance of its likeliest reaction that leaves its central atom there. It has a range where a product can fall back or carry that atom off, or where the whole molecule, if it ignored its neighbours, would fill most sites but leaves within a second, as the further step that uses that state up takes a second or no time. Where r²SCAN+rVV10 has a by-product leave within that second, its calculated exit is the further step, and gives no range. By our own criterion the inhibitor stays where a lone molecule takes the layer's form within 100 s at 100 Pa, and then can't return to the gas within a second. A form that loses an H to a metal, or an acidic one to a bare metallic nitride's N or a metal's adsorbed O (whose hop to the metal is assumed), stays instead unless it's over 0.2 eV uphill in free energy, with that H adsorbed or gone as H₂ at 0.1 Pa, and always where we lack the H's energy. The layer is then taken to be complete, unless heat removes one of its molecules, or takes one over the top of a scission on a metal (other than a β hydrogen's), within a second, which may only thin it, and the precursor then has no rate. Nor has it where a form that wouldn't last crosses such a top, or loses one of two fragments other than H, sooner than it returns to the gas. Otherwise, where no form stays the surface is taken to be clean, though a few molecules may still break there, and where only another form does, whose layer wasn't calculated, the precursor has no rate. A layer is full by our own cut-off on what a further molecule gains, and a missing molecule's site is as it was before the inhibitor came. Further bonds, cross-links and reactions of a molecule's leftover ligands are left out, and only a few sorts of loss were searched. A form that has given off a by-product is assumed not to return, though on a hydroxylated oxide it might, by taking a neighbouring OH's proton.", "the_inhibitor's_fate": {"W(110)": {"note": "These leave out a possible way of decomposing, which wasn't searched.", "r²SCAN+rVV10": ["thins or decomposes", "thins or decomposes", "thins or decomposes"], "rev-vdW-DF2": ["thins or decomposes", "thins or decomposes", "thins or decomposes"], "optB88-vdW": ["thins or decomposes", "thins or decomposes", "thins or decomposes"]}, "HfO₂": {"r²SCAN+rVV10": ["stays", "stays", "thins or decomposes"], "rev-vdW-DF2": ["stays", "stays", "thins or decomposes"], "optB88-vdW": ["stays", "stays", "thins or decomposes"], "HSE06-D3(BJ)": ["stays", "stays", "thins or decomposes"], "ωB97M-V": ["stays", "stays", "stays"]}}, "log10_of_the_precursor's_uptake_on_W(110)_over_that_on_HfO₂": {"without the inhibitor": {"r²SCAN+rVV10": [0.0, 0.0, 0.0], "rev-vdW-DF2": [0.0, 0.0, 0.0], "optB88-vdW": [0.0, 0.0, 0.0], "spread": [0.0, 0.0, 0.0]}}, "at_250_C": {"the inhibitor": "By r²SCAN+rVV10, on W(110) the inhibitor thins or decomposes, and on HfO₂ it stays. On W(110) heat breaks up a better-held molecule of the layer in very roughly 10^-11 s (C₅H₁₄NSi* → CH₂* + C₄H₁₂NSi*, -0.3 eV), though its fragments may rejoin. What that leaves can differ from the calculated gap. On W(110) H₂O removes a better-held molecule of the layer in about 10^1 s (C₅H₁₄NSi* + H₂O → SiMe₃(NMe₂) + OH*, +0.4 eV), which may only thin it, as it's crowded. What that leaves can differ from the calculated gap. On HfO₂ heat removes a better-held molecule of the layer in about 10^3 s (C₃H₉OSi* + H* → C₃H₁₀OSi, +2.3 eV). What that leaves can differ from the calculated gap. On HfO₂ H₂O removes a better-held molecule of the layer in about 10^-1 s (C₃H₉OSi* + H₂O → C₃H₁₀OSi + OH*, +0.5 eV). What that leaves can differ from the calculated gap. On HfO₂ one more molecule would still lower the free energy, by about 0.8 eV, so a real layer is probably denser, and may block better.", "without the inhibitor": "By r²SCAN+rVV10, on W(110) the precursor binds by 3.4 eV and stays, and is assumed to be taken up at every collision, which is an upper limit, as any barrier on its way in is left out. On W(110) its bound state already has a bond far longer than in the gas, and so is partly reacted. On HfO₂ the precursor binds by 2.7 eV and stays, and is assumed to be taken up at every collision, which is an upper limit, as any barrier on its way in is left out. Its calculated uptake is within tenfold on the two by all 3 methods. It's over 1 s⁻¹ on both by all 3 methods."}}, "run_times": {"about": "Measured hours of all the calculations that this pair draws on, most of which other records share. A card is a GPU.", "programs": ["dft", "dft", "PET-MAD-S 1.6.0", "simple-dftd3 1.7"], "r²SCAN+rVV10": {"core_hours": 1388.66}, "rev-vdW-DF2": {"core_hours": 111.37}, "optB88-vdW": {"core_hours": 110.99}, "HSE06-D3(BJ)": {"core_hours": 121.95, "card_hours": 0.21}, "ωB97M-V": {"core_hours": 414.47, "card_hours": 0.46}, "searches, and other runs": {"core_hours": 506.8, "card_hours": 0.25}}}